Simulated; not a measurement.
{"formula": "FeO", "space_group": "R-3m", "property": "relaxed structure and ground state", "method": {"name": "LDA", "program": "dft", "in_general": "The crystal is relaxed with density functional theory in a plane-wave PAW code, using LDA, the local density approximation, with spin. DFT starts from a learned potential's guess (PET-MAD or PET-OMat) where that lies near the starting structure, and from the starting structure too where the guess goes far. A few collinear magnetic orders are tried wherever a moment survives, and the relaxation keeps the starting symmetry unless such an order lowers it. All this is at 0 K, for perfectly ordered crystals, without zero-point energy, spin–orbit coupling, a Hubbard U or long-range dispersion forces.", "caveats": ["The ground state's runs didn't search the filling of the open d or f shell, so a state of lower energy, perhaps with a gap, may have been missed.", "Its PAW files were made for PBE, and in tests two programs' LDA formation energies typically differed by 0.01 eV per atom, and by 0.02 in oxides.", "Real wüstite lacks some of its Fe. This is ideal FeO, starting from the slightly rhombohedral cell that was measured at 10 K."]}, "values": {"volume_Å3_per_atom": 8.8, "density_g_per_cm3": 6.78, "formation_energy_eV_per_atom": -0.965, "band_gap_eV": 0.0, "magnetic_order": "antiferromagnetic", "net_spin_moment_μB_per_formula_unit": 0.0, "largest_atomic_spin_moment_μB": 3.08}, "structure": {"cell": {"a": 2.74, "c": 8.127}, "sites": [["Fe", "3a", 0, 0, 0], ["O", "3b", 0, 0, 0.5]], "relaxed_in": "LDA", "starting_structure": "a measured one from the Crystallography Open Database", "before_relaxation": {"space_group": "R-3m", "cell": {"a": 3.037, "c": 7.553}, "sites": [["Fe", "3a", 0, 0, 0], ["O", "3b", 0, 0, 0.5]]}}, "measured": ["Measured at 10 K: a = 3.037 Å and c = 7.553 Å (Fjellvåg et al., American Mineralogist 87, 347, 2002; COD 9002669). The relaxed volume is 12.4% smaller."], "notes_on_the_results": {"notes": ["Relaxed FeO: space group R-3m, 2 atoms in the primitive cell, 8.80 Å³ per atom, 6.78 g/cm³", "Neighbours: Fe has 6 O at 2.08 Å and 6 Fe at 2.74 Å [FeO₆ octahedron, angles 82 to 98°]. O has 6 Fe at 2.08 Å.", "Formation energy: −0.965 eV per atom, from hcp Fe (space group P6_3/mmc; LDA puts this form 160 meV per atom lower than bcc Fe) and O₂ molecules.", "Magnetism: antiferromagnetic, with no net moment. Spins are parallel out to 2.74 Å, and opposed in all of the Fe–Fe pairs at 3.14 Å and in all at 4.16 Å. The spins form alternating (001) layers, 2.7 Å apart. The pairs that O bridges at over 140° are Fe–O–Fe at 4.16 Å (180°), all opposed. The moments within atomic spheres, whose radii are about 0.4 of each atom's shortest bond and so grow with it, are Fe ±3.08 μB.", "This is the lowest state found from 15 collinear starts. On one structure close to the final one, rougher runs with fewer k-points give the states these energies in meV per Fe, by the share of Fe–Fe pairs that are opposed: this order (none at 2.74 Å, all at 3.14 Å and all at 4.16 Å), −180; parallel, 0; 2/3 at 2.74 Å, 1/3 at 3.14 Å and all at 4.16 Å, +55; 2/3 at 2.74 Å, 2/3 at 3.14 Å and none at 4.16 Å, +212. With each relaxed and with the full k-points, this state lies 138 meV per Fe below parallel spins.", "Band gap (LDA): none, so it is a metal. The density of states at the Fermi level, averaged over about 0.1 eV, is 0.56 per eV per atom."]}, "run_times": {"this_calculation": ["LDA single point, 23 runs: from 1 s (2 atoms, 10×10×10 k-mesh, light settings) to 7 s (8 atoms, 256 k-points, spin-polarised, light settings) on 4 vCPUs, summing to 71 s.", "LDA single point (8 atoms, 1,248 k-points, spin-polarised): 9 s on 16 vCPUs (Intel Xeon).", "LDA relaxation, 6 runs (spin-polarised): from 8 s (4 atoms, 1,323 k-points, 2 steps) to 2.0 min (2 atoms, 17×17×17 k-mesh, 9 steps) on 4 vCPUs, summing to 3.6 min.", "LDA relaxation, 6 runs (spin-polarised): from 26 s (4 atoms, 5,324 k-points, 5 steps) to 74 s (8 atoms, 486 k-points, 20 steps) on 16 vCPUs, summing to 4.9 min.", "LDA single point with band energies (4 atoms, 6,250 k-points, bands at 610 k-points, spin-polarised): 17 s on 4 vCPUs (AMD EPYC).", "Together these used 1.7 vCPU-hours."]}}